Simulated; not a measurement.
{"formula": "Hf5Ir6Zn", "space_group": "Immm", "property": "Mössbauer parameters", "of": {"nucleus": "193Ir"}, "method": {"name": "r²SCAN", "program": "dft", "known_error": "These runs use's own PAW data, which differ from the ground state's."}, "notes": ["Spin–orbit coupling is left out, which can move the gradients at and beside Hf and Ir. In our tests it moved some heavy elements' by next to nothing, and Bi's in Bi₂Se₃ by over half.", "Where the asymmetry is near 1, the signs and Vzz's axis say little."], "caution": "Some of these results are doubtful; see the notes after them.", "values": {"sites": {"Ir1": {"isomer_shift_mm_per_s": 0.9, "quadrupole_splitting_mm_per_s": -0.6, "Vzz_1e21_V_per_m2": -3.65, "asymmetry": 0.65, "Vzz_axis": "along c"}, "Ir2": {"isomer_shift_mm_per_s": 0.9, "quadrupole_splitting_mm_per_s": 0.66, "Vzz_1e21_V_per_m2": 3.78, "asymmetry": 0.93, "Vzz_axis": "at 32° to its shortest bond (to Hf)"}}, "mean_isomer_shift_mm_per_s": 0.9}, "structure": {"cell": {"a": 4.312, "b": 7.192, "c": 12.977}, "sites": [["Hf", "2a", 0, 0, 0], ["Hf", "4i", 0, 0, 0.3465], ["Hf", "4j", 0.5, 0, 0.1712], ["Ir", "4h", 0, 0.2595, 0.5], ["Ir", "8l", 0, 0.2479, 0.1675], ["Zn", "2d", 0.5, 0, 0.5]], "relaxed_in": "r²SCAN", "starting_structure": "a calculated one from the Alexandria database"}, "ground_state": {"method": "r²SCAN", "program": "dft", "energy_above_hull_meV_per_atom": 50, "magnetic_order": "none"}, "notes_on_the_results": {"notes": ["The parameters are for atoms at rest. Velocities are for the γ ray of 73 keV. The splitting has the sign of eQVzz, for the ground level's tabulated quadrupole moment Q of +751 mb (Stone, IAEA, INDC(NDS)-0833, 2021). A site's number counts its element's sites in the structure's order.", "At Ir1, a coarser mesh of k-points changes the quadrupole splitting by 0.03 mm/s.", "At Ir2, a coarser mesh of k-points changes the quadrupole splitting by 0.04 mm/s.", "By Löwdin's projections in the DFT code, Ir1's d orbitals hold 8.05 electrons, and dxy + dx²−y² − (dxz + dyz)/2 − dz² is +0.09, with z along the axis of Vzz; Ir2's d orbitals hold 8.01 electrons, and dxy + dx²−y² − (dxz + dyz)/2 − dz² is −0.07, with z along the axis of Vzz. These counts move charge from anions to cations, so they compare only between sites with like neighbours, and to about 0.03 electron. A positive imbalance makes Vzz more positive, but uneven p orbitals, which aren't counted, often outweigh it.", "The isomer shift is against Ir metal, from the density at the nucleus by a straight line that is fitted to the measured shifts of 7 sites. So few sites make the known error itself unsure, and five of them are complex ions, which we calculated in salts of our own choice."]}, "run_times": {"this_property": ["r²SCAN single point with electric field gradients (12 atoms, 960 k-points): 62 s on 4 vCPUs (Intel Xeon).", "r²SCAN single point with electric field gradients on a coarser k-mesh as a check (12 atoms, 480 k-points): 68 s on 4 vCPUs (Intel Xeon).", "r²SCAN single point (12 atoms, 480 k-points): 17 s on 16 vCPUs (AMD EPYC).", "Together these used 13 vCPU-minutes."]}}